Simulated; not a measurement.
{"formula": "Sc3Ru2Rh", "space_group": "P4/mmm", "property": "Mössbauer parameters", "of": {"nucleus": "99Ru"}, "method": {"name": "r²SCAN", "program": "dft", "known_error": "In our tests its isomer shifts missed 11 measured ones by 0.06 mm/s on average, of a range of 1.9."}, "notes": ["The parameters are for atoms at rest. Velocities are for the γ ray of 89.4 keV. The coupling is eQVzz, for the excited level's tabulated quadrupole moment Q of +231 mb (Stone, IAEA, INDC(NDS)-0833, 2021).", "The isomer shift is against Ru metal, from the density at the nucleus by a straight line that is fitted to the measured shifts of 11 sites. Four of those are complex ions, which we calculated in salts of our own choice. We haven't compared this nucleus's calculated couplings with measured ones."], "caution": "Some of these results are doubtful; see the notes after them.", "structure": {"cell": {"a": 3.199, "c": 9.585}, "sites": [["Sc", "1a", 0, 0, 0], ["Sc", "2g", 0, 0, 0.3294], ["Ru", "2h", 0.5, 0.5, 0.1677], ["Rh", "1d", 0.5, 0.5, 0.5]], "relaxed_in": "r²SCAN", "starting_structure": "a calculated one from the Open Quantum Materials Database"}, "values": {"sites": {"Ru": {"isomer_shift_mm_per_s": -0.11, "quadrupole_coupling_mm_per_s": 0.09, "Vzz_1e21_V_per_m2": 1.16, "asymmetry": 0, "Vzz_axis": "along c"}}}, "ground_state": {"method": "r²SCAN", "program": "dft", "energy_above_hull_meV_per_atom": 1, "magnetic_order": "none"}, "notes_on_the_results": {"notes": ["At Ru, a coarser mesh of k-points changes the quadrupole coupling by 0.01 mm/s.", "By Löwdin's projections, Ru's d orbitals hold 7.62 electrons, and dxy + dx²−y² − (dxz + dyz)/2 − dz² is −0.01, with z along the axis of Vzz. These counts move charge from anions to cations, so they compare only between sites with like neighbours, and to about 0.03 electron. A positive imbalance makes Vzz more positive, but uneven p orbitals, which aren't counted, often outweigh it."]}, "run_times": {"this_property": ["r²SCAN single point with electric field gradients (6 atoms, 3,888 k-points): 11 s on 16 vCPUs (AMD EPYC).", "r²SCAN single point with electric field gradients (6 atoms, 1,960 k-points): 20 s on 4 vCPUs (AMD EPYC).", "r²SCAN single point (6 atoms, 968 k-points): 17 s on 4 vCPUs (AMD EPYC).", "Together these used 5.4 vCPU-minutes."]}}